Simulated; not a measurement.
{"material": "amorphous Ti₀.₈Be₀.₂O₁.₁N₀.₄₇ on GaN", "family": "amorphous insulators on GaN and silicon carbide", "design": {"channel": "GaN", "host": "Ti", "guest": "Be", "share": 0.2, "nitrogen": 0.3}, "what": "one cell of amorphous Ti₀.₈Be₀.₂O₁.₁N₀.₄₇", "formula": "Be9Ti35N20O49", "method": "Quenched from the melt with the learned potential PET-MAD, which also gave the vibrations, and relaxed with its cell in r²SCAN (our DFT code). The gap with vibrations is from one snapshot, so its difference from the gap at rest is noisy. A gap is at Γ. It passes over one filled level for every 20 anions, and up to as many empty ones that are spread over fewer than ten atoms. The optical permittivity is from r²SCAN in VASP.", "check_against_measurements": {"summary": "Barriers for holes were compared with 18 photoemission values from three groups, mostly of simple oxides on GaN. A change of insulator within one group's values was 0.63 eV off, against 1.03 eV for predicting no change, but among the metal oxides alone it was hardly better than predicting no change. Barriers for electrons failed the same check (1.6 eV off, no better than no change), and oxynitrides, the interface's own dipole and the other properties are unchecked.", "properties": {"barrier for holes": {"bar": "missed, with an error in a change of 0.63 eV, where 0.5 was allowed and predicting no change gives 1.03", "least_change_taken_as_resolved": "0.65 eV"}}, "failed": {"barrier for electrons": "an error in a change of 1.63 eV, against a bar of 0.50 and 1.60 for predicting no change"}}, "known_limit": "Against 12 measured cases on GaN and SiC, ten of this method's conduction edges were within about 0.8 eV, as often high as low. MgO's was about 3 eV too low, and that of an oxide of Al and Ti 1.5 eV too high. So a change in the barrier for electrons between insulators was no better than predicting none.", "caveats": ["By our own rule, a cell is partly crystallised if its cations' strongest Bragg peak is over half a perfect crystal's. Glassy ones have 0.15 to 0.4 of it, and some lie between.", "The hybrid's gaps of these glasses can miss those of real films by about 2 eV either way. Silica's is 9.9 eV against a measured 8.9 (Afanas'ev and Stesmans, 2000), and MgO's barriers on GaN are 2.3 eV for holes and 0.1 for electrons, against a measured 1.2 and 2.8 (Supardan and colleagues, 2019)."], "quench_ps": 14.1, "partly_crystallised": false, "gap_ev": {"r2scan": 2.368, "hse06": 3.281, "dielectric_dependent_pbe0": 3.366, "dielectric_dependent_pbe0_with_vibrations": 3.079}, "cations": {"Be": {"anions_around": 3.556, "median_bond_angstrom": 1.612}, "Ti": {"anions_around": 5.4, "median_bond_angstrom": 1.964}}, "largest_force_left_ev_angstrom": 0.039, "structure_from_learned_potential": {"lattice_angstrom": [[10.986, 0.0, 0.0], [0.0, 10.986, 0.0], [0.0, 0.0, 10.986]], "sites_fractional": [["Ti", 0.9025, 0.0332, 0.1103], ["Be", 0.2245, 0.5514, 0.8339], ["Ti", 0.9997, 0.6982, 0.7407], ["N", 0.7676, 0.0423, 0.0049], ["O", 0.2129, 0.3001, 0.2682], ["O", 0.3556, 0.0866, 0.265], ["Ti", 0.0372, 0.9554, 0.8217], ["Ti", 0.6797, 0.2806, 0.5476], ["N", 0.2433, 0.2972, 0.559], ["Ti", 0.1162, 0.3127, 0.4435], ["N", 0.9248, 0.8192, 0.8422], ["O", 0.7218, 0.7738, 0.9779], ["Ti", 0.8113, 0.367, 0.3361], ["Ti", 0.9856, 0.5506, 0.2267], ["Ti", 0.2702, 0.9775, 0.6708], ["N", 0.7543, 0.3348, 0.9235], ["N", 0.9623, 0.2954, 0.3014], ["N", 0.5534, 0.6678, 0.405], ["O", 0.6001, 0.9257, 0.8651], ["O", 0.3704, 0.358, 0.0676], ["O", 0.0638, 0.4531, 0.1095], ["O", 0.3686, 0.4611, 0.4351], ["Ti", 0.7834, 0.9217, 0.8558], ["N", 0.7533, 0.2343, 0.6983], ["O", 0.0743, 0.0503, 0.2105], ["N", 0.8987, 0.0582, 0.8032], ["N", 0.8547, 0.5507, 0.3451], ["O", 0.0664, 0.6971, 0.2177], ["Ti", 0.0636, 0.303, 0.1585], ["Ti", 0.4307, 0.7647, 0.4744], ["O", 0.5684, 0.1584, 0.8558], ["O", 0.7156, 0.2273, 0.39], ["O", 0.33, 0.0552, 0.5259], ["Ti", 0.7171, 0.6972, 0.4036], ["Ti", 0.1476, 0.2793, 0.7023], ["O", 0.3327, 0.5414, 0.9289], ["O", 0.6512, 0.5358, 0.7402], ["Ti", 0.8881, 0.3678, 0.6912], ["Ti", 0.4447, 0.045, 0.4128], ["Ti", 0.5503, 0.7895, 0.9856], ["Be", 0.5486, 0.6489, 0.2479], ["Be", 0.2801, 0.0666, 0.9042], ["Ti", 0.3753, 0.9365, 0.183], ["O", 0.6884, 0.7011, 0.2219], ["O", 0.1728, 0.2176, 0.0624], ["O", 0.4055, 0.5684, 0.658], ["O", 0.2684, 0.1969, 0.8413], ["Be", 0.8117, 0.0809, 0.6783], ["O", 0.2673, 0.6902, 0.4215], ["O", 0.5264, 0.1785, 0.095], ["Ti", 0.6269, 0.3009, 0.8108], ["Be", 0.983, 0.1376, 0.3171], ["N", 0.7124, 0.3564, 0.1919], ["N", 0.4646, 0.3792, 0.7937], ["O", 0.2919, 0.0479, 0.0509], ["Be", 0.1447, 0.0703, 0.0735], ["Be", 0.4613, 0.4189, 0.3377], ["O", 0.4741, 0.6982, 0.1197], ["Ti", 0.1421, 0.7807, 0.5286], ["Ti", 0.0222, 0.017, 0.5416], ["N", 0.0666, 0.8889, 0.4146], ["Ti", 0.5919, 0.0569, 0.992], ["O", 0.8598, 0.0667, 0.2816], ["O", 0.0396, 0.0039, 0.9973], ["N", 0.426, 0.8865, 0.3546], ["O", 0.5753, 0.5144, 0.9951], ["O", 0.2284, 0.8396, 0.1782], ["O", 0.6061, 0.0575, 0.295], ["N", 0.7947, 0.4062, 0.5283], ["Ti", 0.734, 0.0258, 0.4013], ["O", 0.4139, 0.0091, 0.7425], ["Ti", 0.8731, 0.2045, 0.9086], ["Ti", 0.3757, 0.4043, 0.6218], ["N", 0.0174, 0.359, 0.5847], ["O", 0.1189, 0.093, 0.6649], ["O", 0.0679, 0.1405, 0.4337], ["O", 0.213, 0.9615, 0.8385], ["O", 0.7325, 0.959, 0.6958], ["Ti", 0.9388, 0.5293, 0.5008], ["O", 0.5001, 0.5071, 0.2354], ["Ti", 0.7262, 0.4517, 0.0506], ["Be", 0.2029, 0.7013, 0.1742], ["O", 0.5313, 0.8259, 0.6006], ["Ti", 0.6037, 0.2226, 0.2364], ["N", 0.0896, 0.4939, 0.3843], ["Ti", 0.5618, 0.961, 0.678], ["O", 0.8609, 0.0621, 0.5391], ["O", 0.9363, 0.2082, 0.0663], ["N", 0.0674, 0.869, 0.6575], ["O", 0.2946, 0.8261, 0.5981], ["Ti", 0.4993, 0.5623, 0.7967], ["O", 0.8925, 0.542, 0.7193], ["O", 0.9133, 0.8619, 0.163], ["Ti", 0.4229, 0.5347, 0.0831], ["O", 0.0474, 0.6475, 0.5715], ["O", 0.4783, 0.7187, 0.8595], ["O", 0.2726, 0.5817, 0.1852], ["N", 0.2263, 0.418, 0.7655], ["Ti", 0.3285, 0.3492, 0.8887], ["O", 0.4718, 0.2819, 0.3104], ["N", 0.5042, 0.9308, 0.0758], ["Be", 0.7597, 0.5763, 0.6635], ["O", 0.1253, 0.6476, 0.8218], ["O", 0.5913, 0.0632, 0.53], ["Ti", 0.3196, 0.222, 0.1581], ["O", 0.7433, 0.8661, 0.4063], ["O", 0.9882, 0.2876, 0.8128], ["N", 0.8552, 0.5695, 0.0919], ["Ti", 0.2497, 0.5421, 0.3515], ["O", 0.7935, 0.6529, 0.5504], ["Ti", 0.8079, 0.7282, 0.1115], ["Ti", 0.0691, 0.8791, 0.2492], ["O", 0.528, 0.3336, 0.5745]]}, "structure_after_r2scan": {"lattice_angstrom": [[11.268, -0.189, -0.139], [-0.189, 11.164, -0.068], [-0.139, -0.068, 10.635]], "sites_fractional": [["Ti", 0.8975, 0.0261, 0.0964], ["Be", 0.2041, 0.5396, 0.8492], ["Ti", 0.9835, 0.6907, 0.7436], ["N", 0.754, 0.0253, 0.0079], ["O", 0.2087, 0.286, 0.2561], ["O", 0.3762, 0.1142, 0.2603], ["Ti", 0.0284, 0.9571, 0.8116], ["Ti", 0.6798, 0.271, 0.5313], ["N", 0.2493, 0.2719, 0.5663], ["Ti", 0.146, 0.2988, 0.4247], ["N", 0.9043, 0.818, 0.8357], ["O", 0.6966, 0.7787, 0.0179], ["Ti", 0.8433, 0.37, 0.3356], ["Ti", 0.9778, 0.5643, 0.1692], ["Ti", 0.2816, 0.0341, 0.6812], ["N", 0.7404, 0.3351, 0.9171], ["N", 0.9831, 0.2784, 0.2942], ["N", 0.479, 0.6862, 0.4034], ["O", 0.5973, 0.9114, 0.8574], ["O", 0.3679, 0.3453, 0.0721], ["O", 0.0469, 0.4441, 0.0819], ["O", 0.4037, 0.4377, 0.4568], ["Ti", 0.7762, 0.9215, 0.8476], ["N", 0.7664, 0.241, 0.6856], ["O", 0.0793, 0.0469, 0.2028], ["N", 0.8917, 0.06, 0.8038], ["N", 0.9304, 0.5248, 0.3294], ["O", 0.0764, 0.6998, 0.1905], ["Ti", 0.0509, 0.2948, 0.1373], ["Ti", 0.397, 0.8118, 0.479], ["O", 0.5815, 0.1404, 0.8195], ["O", 0.756, 0.2211, 0.3761], ["O", 0.4176, 0.0722, 0.5787], ["Ti", 0.6398, 0.7477, 0.4605], ["Ti", 0.1295, 0.2808, 0.6921], ["O", 0.3191, 0.5382, 0.9431], ["O", 0.6403, 0.5083, 0.752], ["Ti", 0.8821, 0.3837, 0.6553], ["Ti", 0.4798, 0.0779, 0.4073], ["Ti", 0.5358, 0.7916, 0.9883], ["Be", 0.5377, 0.6434, 0.2627], ["Be", 0.2969, 0.0338, 0.9021], ["Ti", 0.37, 0.9537, 0.1833], ["O", 0.6747, 0.6859, 0.2824], ["O", 0.1606, 0.2108, 0.0369], ["O", 0.394, 0.5421, 0.6727], ["O", 0.2835, 0.1737, 0.8285], ["Be", 0.8085, 0.0856, 0.6703], ["O", 0.2576, 0.7037, 0.4468], ["O", 0.5619, 0.1889, 0.0782], ["Ti", 0.6172, 0.3017, 0.7904], ["Be", 0.0006, 0.1268, 0.3071], ["N", 0.7329, 0.3695, 0.1939], ["N", 0.4532, 0.3618, 0.8102], ["O", 0.2807, 0.0462, 0.0522], ["Be", 0.1356, 0.0638, 0.061], ["Be", 0.4852, 0.4019, 0.354], ["O", 0.4847, 0.6884, 0.1231], ["Ti", 0.1282, 0.7933, 0.5309], ["Ti", 0.0188, 0.0129, 0.537], ["N", 0.0576, 0.8843, 0.4032], ["Ti", 0.5895, 0.0548, 0.9798], ["O", 0.8718, 0.0604, 0.2711], ["O", 0.0328, 0.9852, 0.9951], ["N", 0.4278, 0.9259, 0.358], ["O", 0.5611, 0.502, 0.0031], ["O", 0.2377, 0.844, 0.1891], ["O", 0.6167, 0.063, 0.2837], ["N", 0.7826, 0.4097, 0.5133], ["Ti", 0.7491, 0.0368, 0.3917], ["O", 0.4011, 0.9913, 0.7955], ["Ti", 0.8653, 0.2187, 0.878], ["Ti", 0.3832, 0.381, 0.63], ["N", 0.0263, 0.3605, 0.5621], ["O", 0.1057, 0.0917, 0.6733], ["O", 0.0822, 0.1269, 0.4314], ["O", 0.197, 0.9585, 0.8303], ["O", 0.7145, 0.978, 0.6904], ["Ti", 0.0373, 0.5149, 0.4715], ["O", 0.4868, 0.4997, 0.2535], ["Ti", 0.7159, 0.4534, 0.0417], ["Be", 0.2132, 0.706, 0.1864], ["O", 0.5306, 0.8493, 0.5865], ["Ti", 0.6347, 0.2287, 0.2295], ["N", 0.176, 0.4751, 0.4064], ["Ti", 0.5475, 0.9915, 0.6909], ["O", 0.8675, 0.0629, 0.5363], ["O", 0.9291, 0.1985, 0.0458], ["N", 0.0354, 0.864, 0.6512], ["O", 0.2653, 0.893, 0.5823], ["Ti", 0.4947, 0.5443, 0.8112], ["O", 0.8727, 0.5502, 0.7151], ["O", 0.9022, 0.8528, 0.1671], ["Ti", 0.4134, 0.532, 0.0878], ["O", 0.0518, 0.6466, 0.5766], ["O", 0.4793, 0.7015, 0.8583], ["O", 0.2875, 0.5945, 0.2029], ["N", 0.2089, 0.4025, 0.7828], ["Ti", 0.3137, 0.3246, 0.8929], ["O", 0.5328, 0.2754, 0.3522], ["N", 0.4882, 0.9372, 0.0682], ["Be", 0.7375, 0.5688, 0.6697], ["O", 0.1047, 0.6327, 0.8304], ["O", 0.6234, 0.0909, 0.5165], ["Ti", 0.2995, 0.2144, 0.1449], ["O", 0.731, 0.8806, 0.415], ["O", 0.9782, 0.3028, 0.7971], ["N", 0.8304, 0.5895, 0.0855], ["Ti", 0.3277, 0.5677, 0.3764], ["O", 0.7123, 0.6661, 0.5738], ["Ti", 0.7774, 0.7328, 0.1539], ["Ti", 0.0658, 0.8739, 0.2339], ["O", 0.5442, 0.3171, 0.6094]]}, "run_times": ["r²SCAN and HSE06 on the channel's crystal in our DFT code (4 atoms): 11 s on 16 vCPUs (Intel Xeon).", "melt, quench and vibrations of the glass with PET-MAD, 6 runs (113 atoms): 1,085 to 2,674 s each on 4 vCPUs (AMD EPYC, Intel Xeon).", "r²SCAN relaxation of the glass in our DFT code, 6 runs (113 atoms): 223 to 890 s each on 16 vCPUs (AMD EPYC, Intel Xeon).", "levels of the glass in our DFT code, once with HSE06 and twice with dielectric-dependent PBE0, 6 runs (113 atoms): 370 to 786 s each on 16 vCPUs (AMD EPYC, Intel Xeon).", "melt and quench of the insulator on the channel with PET-MAD, 10 runs (294 atoms): 917 to 1,589 s each on 16 vCPUs (AMD EPYC, Intel Xeon).", "r²SCAN relaxation of the stack in our DFT code, 10 runs (384 atoms): 327 to 1,769 s each on 16 vCPUs (Intel Xeon)."]}